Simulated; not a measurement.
{"formula": "Ac3As2Se", "space_group": "Immm", "property": "relaxed structure and formation energy", "method": {"name": "r²SCAN+rVV10", "program": "dft", "known_error": "On compounds with a large volume per atom in our tests, it missed measured formation enthalpies by 0.06 eV per atom and volumes by 1.7% on average."}, "notes": ["A learned potential took the relaxation's first steps, and DFT finished it. No distortion of lower symmetry was looked for, except any that an order of spins or orbitals brings, so the crystal may be unstable against one.", "The values with spin–orbit coupling rest on a further run, with no atom moved. All the others leave it out.", "The hull is built from a list of measured and predicted phases of these elements, in the same method. Most of those were relaxed by a learned potential and then loosely by DFT, which in a few left the potential's cell as it was.", "The states at the Fermi level are averaged over about 0.1 eV.", "A label such as Ac1 counts that element's sites, in the structure's order.", "The formation energy is relative to fcc Ac, grey As and trigonal Se.", "Our list of phases has no other structure of this formula, so none was compared.", "Actinium has no stable isotope, so this crystal is radioactive."], "structure": {"cell": {"a": 4.509, "b": 6.365, "c": 13.529}, "sites": [["Ac", "2a", 0, 0, 0], ["Ac", "4i", 0, 0, 0.3284], ["As", "4j", 0.5, 0, 0.1654], ["Se", "2d", 0.5, 0, 0.5]], "relaxed_in": "r²SCAN+rVV10", "before_relaxation": {"source": "a calculated one from the Alexandria database", "space_group": "Immm", "cell": {"a": 4.526, "b": 6.398, "c": 13.567}, "sites": [["Ac", "2a", 0, 0, 0], ["Ac", "4i", 0, 0, 0.3283], ["As", "4j", 0.5, 0, 0.1656], ["Se", "2d", 0.5, 0, 0.5]]}}, "values": {"formation_energy_eV_per_atom": -1.968, "energy_above_hull_meV_per_atom": 0, "cohesive_energy_eV_per_atom": 5.36, "band_gap_eV": 0.0, "states_at_fermi_level_per_eV_per_atom": 0.29, "unenhanced_sommerfeld_coefficient_mJ_per_K2_per_mol_of_atoms": 0.68, "density_g_per_cm3": 7.78, "volume_Å3_per_atom": 32.36, "magnetic_order": "none", "formation_energy_with_spin_orbit_eV_per_atom": -1.963, "band_gap_with_spin_orbit_eV": 0.0, "states_at_fermi_level_with_spin_orbit_per_eV_per_atom": 0.29, "dimensions_of_bonding": 3, "is_polar": false, "nearest_neighbours_Å": {"Ac–As": 3.15, "Ac–Se": 3.18}, "neighbours": {"Ac1": "4 As at 3.18 Å and 2 Se at 3.18 Å [AcAs₄Se₂ octahedron]", "Ac2": "4 As (2 at 3.15 and 2 at 3.18 Å) and 2 Se at 3.24 Å [AcAs₄Se₂ octahedron]", "As": "6 Ac (2 at 3.15 and 4 at 3.18 Å)", "Se": "6 Ac (2 at 3.18 and 4 at 3.24 Å)"}, "lowest_mixture_of_other_formulas": [{"formula": "Ac6As5Se", "space_group": "C2/m", "share_of_atoms": 0.5, "formation_energy_eV_per_atom": -1.888, "structure_is_from": "Alexandria"}, {"formula": "Ac2AsSe", "space_group": "I4_1/amd", "share_of_atoms": 0.5, "formation_energy_eV_per_atom": -2.033, "structure_is_by_analogy": true}], "energy_above_that_mixture_meV_per_atom": -8}, "notes_on_the_results": {"notes": ["Through its 4 As and 2 Se, each Ac shares edges with 12 Ac, and corners with 6 Ac (Ac–As/Se–Ac 177 to 180°).", "The relaxed crystal is itself among the listed phases, one from Alexandria.", "No lower state came from starting with parallel spins. The first, coarse run had moments, which died in the relaxation."]}, "run_times": {"relaxation_and_ground_state": ["The learned potential PET-MAD, first guess at the structure, which DFT may not use (6 atoms): 9 s on 4 vCPUs (AMD EPYC).", "r²SCAN+rVV10 single point, 5 runs (6 atoms): from 14 s (160 k-points, light settings) to 83 s (160 k-points, spin-polarised, light settings) on 4 vCPUs (Intel Xeon), summing to 4.4 min.", "r²SCAN+rVV10 relaxation (6 atoms, 192 k-points, spin-polarised, 4 steps): 31 s on 16 vCPUs (AMD EPYC).", "r²SCAN+rVV10 single point with band energies (6 atoms, 240 k-points, bands at 220 k-points): 11 s on 16 vCPUs (AMD EPYC).", "r²SCAN+rVV10 single point with density of states (6 atoms, 135 k-points, 1,080-point k-mesh for the density of states): 24 s on 16 vCPUs (Intel Xeon).", "r²SCAN+rVV10+SOC single point with density of states (6 atoms, 135 k-points, 1,080-point k-mesh for the density of states): 2.0 min on 16 vCPUs (Intel Xeon).", "Together these used 67 vCPU-minutes."]}}